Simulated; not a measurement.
{"formula": "Ba2TiS4", "space_group": "Pnma", "property": "Seebeck coefficient against doping and temperature", "of": {"carriers": "electrons"}, "method": {"name": "Boltzmann equation at a constant relaxation time, on r²SCAN's bands with spin–orbit coupling and without rVV10", "program": "The DFT code and BoltzTraP2 26.3.1", "known_error": "In our only tests with gaps over 1 eV in r²SCAN, on three oxides and TiCoSb, whose gaps reach 2.2 eV, it fell short of all 14 measured coefficients, typically by a third. Our checks add no k-points between the lines that a note describes, so a value can occasionally be off by several times what they show, above all where many bands cross near an edge, as in a supercell."}, "notes": ["Each mass is that of one parabolic band with as many electrons and the same conductivity or Seebeck coefficient.", "The values without an axis are for grains of all orientations side by side.", "While one sign of carrier conducts, the coefficient depends on how the relaxation time changes with energy, and not on its length. The second set of values has scattering in proportion to the density of states, which in doped crystals missed measurements by more, nearly always falling short, and sometimes had the wrong sign.", "Doping only moves the Fermi level in the static crystal's bands, which is crude at 10²¹ per cm³. Phonon drag and polarons are left out, and whether the crystal can be so doped or so heated isn't calculated.", "The remaining notes are on the crystal's structure and ground state.", "The gap in r²SCAN+rVV10 is typically 20 to 30% too narrow, by our tests."], "caution": "The crystal's structure or ground state is in some doubt; see the notes after the results.", "values": {"net_doping_per_cm3": [1e+18, 1e+19, 1e+20, 1e+21], "seebeck_coefficient_microvolt_per_K": {"300 K": [-518, -323, -154, -70], "600 K": [-657, -459, -270, -118], "900 K": [-736, -538, -343, -166]}, "seebeck_coefficient_with_scattering_by_density_of_states_microvolt_per_K": {"300 K": [-444, -249, -74, 25], "600 K": [-558, -360, -168, -10], "900 K": [-635, -437, -241, -63]}, "seebeck_coefficient_by_axis_microvolt_per_K": {"a": {"300 K": [-518, -322, -153, -63], "600 K": [-650, -453, -263, -107], "900 K": [-727, -529, -334, -157]}, "b": {"300 K": [-504, -309, -134, -69], "600 K": [-645, -448, -261, -132], "900 K": [-743, -545, -352, -187]}, "c": {"300 K": [-536, -342, -180, null], "600 K": [-680, -483, null, null], "900 K": [null, null, null, null]}}, "conductivity_over_relaxation_time_1e18_per_ohm_m_s": {"300 K": [0.021, 0.2, 1.7, 9.1], "600 K": [0.011, 0.11, 1.0, 6.7], "900 K": [0.0067, 0.067, 0.65, 5.0]}, "conductivity_over_relaxation_time_by_axis_1e18_per_ohm_m_s": {"a": {"300 K": [0.032, 0.31, 2.7, 13], "600 K": [0.017, 0.17, 1.5, 9.6], "900 K": [0.0097, 0.097, 0.93, 6.9]}, "b": {"300 K": [0.017, 0.17, 1.4, 5.0], "600 K": [0.0082, 0.082, 0.74, 4.4], "900 K": [0.0049, 0.048, 0.47, 3.6]}, "c": {"300 K": [0.013, 0.13, 1.2, null], "600 K": [0.0087, 0.086, null, null], "900 K": [null, null, null, null]}}, "fermi_level_above_the_conduction_band_bottom_eV": {"300 K": [-0.09, -0.03, 0.05, 0.16], "600 K": [-0.27, -0.15, -0.02, 0.12], "900 K": [-0.48, -0.31, -0.12, 0.07]}, "conductivity_mass_in_electron_masses": {"300 K": [1.4, 1.4, 1.6, 3.1], "600 K": [2.5, 2.5, 2.7, 4.2], "900 K": [4.2, 4.2, 4.4, 5.7]}, "seebeck_mass_in_electron_masses": {"300 K": [1.2, 1.2, 1.4, 2.4], "600 K": [1.8, 1.8, 1.9, 2.2], "900 K": [2.2, 2.2, 2.2, 2.4]}, "highest_power_factor_over_relaxation_time_1e10_W_per_m_K2_s": {"300 K": 4.8, "600 K": 10, "900 K": 14}, "doping_at_that_power_factor_per_cm3": {"300 K": 6e+20, "600 K": 5e+20, "900 K": 9e+20}, "seebeck_coefficient_at_that_power_factor_microvolt_per_K": {"300 K": -86, "600 K": -159, "900 K": -177}, "with_a_coefficient_of_at_least_100_microvolt_per_K": {"highest_power_factor_over_relaxation_time_1e10_W_per_m_K2_s": {"300 K": 4.6}, "doping_at_that_power_factor_per_cm3": {"300 K": 4e+20}, "seebeck_coefficient_at_that_power_factor_microvolt_per_K": {"300 K": -100}}, "gap_of_these_bands_eV": 2.42}, "structure": {"cell": {"a": 9.083, "b": 6.815, "c": 12.329}, "sites": [["Ba", "4c", 0.0246, 0.25, 0.1734], ["Ba", "4c", 0.367, 0.25, 0.9168], ["Ti", "4c", 0.2721, 0.25, 0.5737], ["S", "4c", 0.0187, 0.25, 0.9067], ["S", "4c", 0.1927, 0.25, 0.4009], ["S", "8d", 0.1672, 0.5096, 0.6503]], "relaxed_in": "r²SCAN+rVV10", "starting_structure": "a measured one from the Crystallography Open Database"}, "ground_state": {"method": "r²SCAN+rVV10", "program": "dft", "energy_above_hull_meV_per_atom": 0, "magnetic_order": "none"}, "notes_on_the_results": {"notes": ["The bands have a gap of 2.42 eV, against a gap of 2.42 eV without spin–orbit coupling.", "The sums count the calculated bands' states within 1.2 eV of the band edges, with BoltzTraP2's limit on the Fermi function's argument (fd._FD_XMAX) set to 60. For the second set, our script finds the mean squared velocity at each energy in bins of 0.005 meV, on up to eight randomly shifted k-meshes.", "BoltzTraP2 interpolated the bands from 261 k-points that symmetry leaves distinct, and misses further points near the edges by about 3 meV. The crystal's lattice planes lie up to 12.3 Å apart, so each k-point near a band edge was put on a line of 16 across the zone, at right angles to those planes. As a check, the sums were repeated with lines of half as many, and with a Fourier series that is smoother from one line to the next, each time with other random shifts. That changes the given tables of Seebeck coefficients and conductivities by 5% or less, with a coefficient's size taken as at least 86 μV/K and at most 500. Any that it changes by over 5%, or doesn't give, is null, as is an axis's coefficient wherever its conductivity is. So is any mass or power factor that rests on one, or itself changes by over 10%, or whose best doping isn't settled.", "The highest power factor is sought among the dopings of 10¹⁷ to 10²¹ per cm³ that give the coefficient the carriers' own sign, and leave the Fermi level within 0.5 eV of the gap. At 300 K its coefficient is under 100 μV/K in size, so the carriers' own conduction of heat would leave a poor thermoelectric.", "The remaining notes are on the crystal's structure and ground state.", "Learned potentials relaxed some other structures of this formula and put them higher, and DFT didn't calculate them, so one may still be lower."]}, "run_times": {"this_property": ["r²SCAN single point (28 atoms, 18 k-points): 20 s on 4 vCPUs (AMD EPYC).", "r²SCAN single point (28 atoms, 48 k-points): 13 s on 16 vCPUs (AMD EPYC).", "r²SCAN single point with band energies, 2 runs (28 atoms, 18 k-points): 13 s (bands at 19 k-points) and 23 s (bands at 44 k-points) on 16 vCPUs (AMD EPYC).", "r²SCAN+SOC single point with band energies, 3 runs (28 atoms, 18 k-points): from 17 s (bands at 8 k-points) to 99 s (bands at 63 k-points) on 16 vCPUs (AMD EPYC), summing to 2.6 min.", "r²SCAN+SOC single point with band energies, 2 runs (28 atoms, 18 k-points, bands at 102 k-points): 2.1 to 6.5 min each on 16 vCPUs (Intel Xeon).", "BoltzTraP2, band interpolation and Boltzmann transport, 3 runs (28 atoms, 32 bands): from 12 s (144 irreducible k-points) to 17 s (261 irreducible k-points) on 4 vCPUs (AMD EPYC), summing to 44 s.", "Together these used 3.2 vCPU-hours."]}}